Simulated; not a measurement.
{"series": "dissociative adsorption, as the face changes (reaction: GaCl₃(g) → GaCl₂* + Cl*; crystal: InAs; cover of the other sites: none)", "what_changes": "the face", "about": "These values are gathered from the members' own records, and the series may have further members that aren't given here. A pair of members is compared in the methods that have both. The methods disagree on it if two put it in opposite orders, each by more than any stated margin, and it's otherwise too close to tell if one is within that margin. Signs are counted likewise. A percentage is null where the mean size is within the margin. Agreement between methods doesn't show that they're right.", "quantities": [{"quantity": "the barrier from the lowest earlier minimum on the surface to the saddle, in eV", "methods_and_checks": ["Plane-wave PAW DFT on slabs in the DFT code, with no zero-point terms. A learned potential proposed the structures, r²SCAN+rVV10 converged them, and any other method is a single point on those. This sort of step missed our check against measurements. Against 3 measured activation energies of hydrides' and HCl's sticking on Si(001) and Ge(001), with zero-point terms added and the lowest of our mechanisms for each, r²SCAN+rVV10 was off by 0.33 eV on average (98% of their mean size), and too low in each. On the same structures the error was 0.26 eV (77%) in HSE06-D3(BJ), 0.21 eV (62%) in rev-vdW-DF2, 0.19 eV (57%) in RPBE. An apparent activation energy of sticking is only a rough measure of the saddle's energy from the gas. RPBE has no dispersion term, so can put a state that dispersion binds, as it does a large adsorbed molecule, far too high. The methods' agreement is therefore also counted without it."], "members": [{"member": "(001)-β2(2×4), at the two atoms of one dimer (bare As and bare As)", "note": "Its value was withheld."}, {"member": "(110), at two bonded surface atoms (bare In and bare As)", "r²SCAN+rVV10": 0.87, "HSE06-D3(BJ)": 0.83, "rev-vdW-DF2": 0.76, "RPBE": 0.63, "ωB97M-V": 0.81}, {"member": "(111)B-2×2, at two atoms of one trimer (bare As and bare As)", "r²SCAN+rVV10": 1.41, "HSE06-D3(BJ)": 1.5, "rev-vdW-DF2": 1.18, "RPBE": 1.25}], "agreement": {"margin": 0.03, "all methods but RPBE": {"on_each_member's_sign": {"agree": 2, "disagree": 0}, "on_each_pair's_order": {"agree": 1, "disagree": 0}}, "all methods": {"on_each_member's_sign": {"agree": 2, "disagree": 0}, "on_each_pair's_order": {"agree": 1, "disagree": 0}}, "HSE06-D3(BJ) against r²SCAN+rVV10": {"on_each_member's_sign": {"agree": 2, "disagree": 0}, "on_each_pair's_order": {"agree": 1, "disagree": 0}, "mean_difference": 0.025, "mean_absolute_difference_as_percent_of_the_mean_size": 5.7, "mean_absolute_difference_in_changes_between_members_as_percent_of_their_mean_size": 24.1}, "rev-vdW-DF2 against r²SCAN+rVV10": {"on_each_member's_sign": {"agree": 2, "disagree": 0}, "on_each_pair's_order": {"agree": 1, "disagree": 0}, "mean_difference": -0.17, "mean_absolute_difference_as_percent_of_the_mean_size": 14.9, "mean_absolute_difference_in_changes_between_members_as_percent_of_their_mean_size": 22.2}, "RPBE against r²SCAN+rVV10": {"on_each_member's_sign": {"agree": 2, "disagree": 0}, "on_each_pair's_order": {"agree": 1, "disagree": 0}, "mean_difference": -0.2, "mean_absolute_difference_as_percent_of_the_mean_size": 17.5, "mean_absolute_difference_in_changes_between_members_as_percent_of_their_mean_size": 14.8}}}, {"quantity": "the largest rise on the whole way from the reactants to the products, any desorption included, in eV", "methods_and_checks": ["Plane-wave PAW DFT on slabs in the DFT code, with no zero-point terms. A learned potential proposed the structures, r²SCAN+rVV10 converged them, and any other method is a single point on those. This sort of step missed our check against measurements. Against 3 measured activation energies of hydrides' and HCl's sticking on Si(001) and Ge(001), with zero-point terms added and the lowest of our mechanisms for each, r²SCAN+rVV10 was off by 0.33 eV on average (98% of their mean size), and too low in each. On the same structures the error was 0.26 eV (77%) in HSE06-D3(BJ), 0.21 eV (62%) in rev-vdW-DF2, 0.19 eV (57%) in RPBE. An apparent activation energy of sticking is only a rough measure of the saddle's energy from the gas. RPBE has no dispersion term, so can put a state that dispersion binds, as it does a large adsorbed molecule, far too high. The methods' agreement is therefore also counted without it."], "members": [{"member": "(001)-β2(2×4), at the two atoms of one dimer (bare As and bare As)", "note": "Its value was withheld."}, {"member": "(110), at two bonded surface atoms (bare In and bare As)", "r²SCAN+rVV10": 0.87, "HSE06-D3(BJ)": 0.83, "rev-vdW-DF2": 0.76, "RPBE": 0.63, "ωB97M-V": 0.81}, {"member": "(111)B-2×2, at two atoms of one trimer (bare As and bare As)", "r²SCAN+rVV10": 1.41, "HSE06-D3(BJ)": 1.5, "rev-vdW-DF2": 1.18, "RPBE": 1.25}], "agreement": {"margin": 0.03, "all methods but RPBE": {"on_each_member's_sign": {"agree": 2, "disagree": 0}, "on_each_pair's_order": {"agree": 1, "disagree": 0}}, "all methods": {"on_each_member's_sign": {"agree": 2, "disagree": 0}, "on_each_pair's_order": {"agree": 1, "disagree": 0}}, "HSE06-D3(BJ) against r²SCAN+rVV10": {"on_each_member's_sign": {"agree": 2, "disagree": 0}, "on_each_pair's_order": {"agree": 1, "disagree": 0}, "mean_difference": 0.025, "mean_absolute_difference_as_percent_of_the_mean_size": 5.7, "mean_absolute_difference_in_changes_between_members_as_percent_of_their_mean_size": 24.1}, "rev-vdW-DF2 against r²SCAN+rVV10": {"on_each_member's_sign": {"agree": 2, "disagree": 0}, "on_each_pair's_order": {"agree": 1, "disagree": 0}, "mean_difference": -0.17, "mean_absolute_difference_as_percent_of_the_mean_size": 14.9, "mean_absolute_difference_in_changes_between_members_as_percent_of_their_mean_size": 22.2}, "RPBE against r²SCAN+rVV10": {"on_each_member's_sign": {"agree": 2, "disagree": 0}, "on_each_pair's_order": {"agree": 1, "disagree": 0}, "mean_difference": -0.2, "mean_absolute_difference_as_percent_of_the_mean_size": 17.5, "mean_absolute_difference_in_changes_between_members_as_percent_of_their_mean_size": 14.8}}}, {"quantity": "the saddle's energy from the gas, in eV", "methods_and_checks": ["Plane-wave PAW DFT on slabs in the DFT code, with no zero-point terms. A learned potential proposed the structures, r²SCAN+rVV10 converged them, and any other method is a single point on those. This sort of step missed our check against measurements. Against 3 measured activation energies of hydrides' and HCl's sticking on Si(001) and Ge(001), with zero-point terms added and the lowest of our mechanisms for each, r²SCAN+rVV10 was off by 0.33 eV on average (98% of their mean size), and too low in each. On the same structures the error was 0.26 eV (77%) in HSE06-D3(BJ), 0.21 eV (62%) in rev-vdW-DF2, 0.19 eV (57%) in RPBE. An apparent activation energy of sticking is only a rough measure of the saddle's energy from the gas. RPBE has no dispersion term, so can put a state that dispersion binds, as it does a large adsorbed molecule, far too high. The methods' agreement is therefore also counted without it."], "members": [{"member": "(001)-β2(2×4), at the two atoms of one dimer (bare As and bare As)", "note": "Its value was withheld."}, {"member": "(110), at two bonded surface atoms (bare In and bare As)", "r²SCAN+rVV10": -1.44, "HSE06-D3(BJ)": -1.67, "rev-vdW-DF2": -1.27, "RPBE": -0.46, "ωB97M-V": -1.51}, {"member": "(111)B-2×2, at two atoms of one trimer (bare As and bare As)", "r²SCAN+rVV10": 0.38, "HSE06-D3(BJ)": 0.23, "rev-vdW-DF2": 0.29, "RPBE": 1.18}], "agreement": {"margin": 0.03, "all methods but RPBE": {"on_each_member's_sign": {"agree": 2, "disagree": 0}, "on_each_pair's_order": {"agree": 1, "disagree": 0}}, "all methods": {"on_each_member's_sign": {"agree": 2, "disagree": 0}, "on_each_pair's_order": {"agree": 1, "disagree": 0}}, "HSE06-D3(BJ) against r²SCAN+rVV10": {"on_each_member's_sign": {"agree": 2, "disagree": 0}, "on_each_pair's_order": {"agree": 1, "disagree": 0}, "mean_difference": -0.19, "mean_absolute_difference_as_percent_of_the_mean_size": 20.9, "mean_absolute_difference_in_changes_between_members_as_percent_of_their_mean_size": 4.4}, "rev-vdW-DF2 against r²SCAN+rVV10": {"on_each_member's_sign": {"agree": 2, "disagree": 0}, "on_each_pair's_order": {"agree": 1, "disagree": 0}, "mean_difference": 0.04, "mean_absolute_difference_as_percent_of_the_mean_size": 14.3, "mean_absolute_difference_in_changes_between_members_as_percent_of_their_mean_size": 14.3}, "RPBE against r²SCAN+rVV10": {"on_each_member's_sign": {"agree": 2, "disagree": 0}, "on_each_pair's_order": {"agree": 1, "disagree": 0}, "mean_difference": 0.89, "mean_absolute_difference_as_percent_of_the_mean_size": 97.8, "mean_absolute_difference_in_changes_between_members_as_percent_of_their_mean_size": 9.9}}}, {"quantity": "the adsorption energy, in eV", "methods_and_checks": ["Plane-wave PAW DFT on slabs in the DFT code, with no zero-point terms. A learned potential proposed the structures, r²SCAN+rVV10 converged them, and any other method is a single point on those. This sort of step missed our check against measurements. Against 3 measured activation energies of hydrides' and HCl's sticking on Si(001) and Ge(001), with zero-point terms added and the lowest of our mechanisms for each, r²SCAN+rVV10 was off by 0.33 eV on average (98% of their mean size), and too low in each. On the same structures the error was 0.26 eV (77%) in HSE06-D3(BJ), 0.21 eV (62%) in rev-vdW-DF2, 0.19 eV (57%) in RPBE. An apparent activation energy of sticking is only a rough measure of the saddle's energy from the gas. RPBE has no dispersion term, so can put a state that dispersion binds, as it does a large adsorbed molecule, far too high. The methods' agreement is therefore also counted without it."], "members": [{"member": "(001)-β2(2×4), at the two atoms of one dimer (bare As and bare As)", "note": "Its own record lists a doubt. ", "r²SCAN+rVV10": -1.76, "HSE06-D3(BJ)": -1.93, "rev-vdW-DF2": -1.49, "RPBE": -0.75}, {"member": "(110), at two bonded surface atoms (bare In and bare As)", "r²SCAN+rVV10": -2.31, "HSE06-D3(BJ)": -2.5, "rev-vdW-DF2": -2.03, "RPBE": -1.1, "ωB97M-V": -2.31}, {"member": "(111)B-2×2, at two atoms of one trimer (bare As and bare As)", "r²SCAN+rVV10": -1.03, "HSE06-D3(BJ)": -1.27, "rev-vdW-DF2": -0.9, "RPBE": -0.07}], "agreement": {"margin": 0.03, "all methods but RPBE": {"on_each_member's_sign": {"agree": 3, "disagree": 0}, "on_each_pair's_order": {"agree": 3, "disagree": 0}}, "all methods": {"on_each_member's_sign": {"agree": 3, "disagree": 0}, "on_each_pair's_order": {"agree": 3, "disagree": 0}}, "HSE06-D3(BJ) against r²SCAN+rVV10": {"on_each_member's_sign": {"agree": 3, "disagree": 0}, "on_each_pair's_order": {"agree": 3, "disagree": 0}, "mean_difference": -0.2, "mean_absolute_difference_as_percent_of_the_mean_size": 11.8, "mean_absolute_difference_in_changes_between_members_as_percent_of_their_mean_size": 5.5}, "rev-vdW-DF2 against r²SCAN+rVV10": {"on_each_member's_sign": {"agree": 3, "disagree": 0}, "on_each_pair's_order": {"agree": 3, "disagree": 0}, "mean_difference": 0.227, "mean_absolute_difference_as_percent_of_the_mean_size": 13.3, "mean_absolute_difference_in_changes_between_members_as_percent_of_their_mean_size": 11.7}, "RPBE against r²SCAN+rVV10": {"on_each_member's_sign": {"agree": 3, "disagree": 0}, "on_each_pair's_order": {"agree": 3, "disagree": 0}, "mean_difference": 1.06, "mean_absolute_difference_as_percent_of_the_mean_size": 62.4, "mean_absolute_difference_in_changes_between_members_as_percent_of_their_mean_size": 19.5}}}, {"quantity": "the reaction energy, in eV", "methods_and_checks": ["Plane-wave PAW DFT on slabs in the DFT code, with no zero-point terms. A learned potential proposed the structures, r²SCAN+rVV10 converged them, and any other method is a single point on those. This sort of step missed our check against measurements. Against 3 measured activation energies of hydrides' and HCl's sticking on Si(001) and Ge(001), with zero-point terms added and the lowest of our mechanisms for each, r²SCAN+rVV10 was off by 0.33 eV on average (98% of their mean size), and too low in each. On the same structures the error was 0.26 eV (77%) in HSE06-D3(BJ), 0.21 eV (62%) in rev-vdW-DF2, 0.19 eV (57%) in RPBE. An apparent activation energy of sticking is only a rough measure of the saddle's energy from the gas. RPBE has no dispersion term, so can put a state that dispersion binds, as it does a large adsorbed molecule, far too high. The methods' agreement is therefore also counted without it."], "members": [{"member": "(001)-β2(2×4), at the two atoms of one dimer (bare As and bare As)", "note": "Its own record lists a doubt. ", "r²SCAN+rVV10": -0.67, "HSE06-D3(BJ)": -0.92, "rev-vdW-DF2": -0.58, "RPBE": 0.38}, {"member": "(110), at two bonded surface atoms (bare In and bare As)", "r²SCAN+rVV10": -1.77, "HSE06-D3(BJ)": -2.0, "rev-vdW-DF2": -1.58, "RPBE": -0.55, "ωB97M-V": -1.85}, {"member": "(111)B-2×2, at two atoms of one trimer (bare As and bare As)", "r²SCAN+rVV10": -0.45, "HSE06-D3(BJ)": -0.72, "rev-vdW-DF2": -0.43, "RPBE": 0.4}], "agreement": {"margin": 0.03, "all methods but RPBE": {"on_each_member's_sign": {"agree": 3, "disagree": 0}, "on_each_pair's_order": {"agree": 3, "disagree": 0}}, "all methods": {"on_each_member's_sign": {"agree": 1, "disagree": 2}, "on_each_pair's_order": {"agree": 2, "disagree": 0, "too_close_to_tell": 1}}, "HSE06-D3(BJ) against r²SCAN+rVV10": {"on_each_member's_sign": {"agree": 3, "disagree": 0}, "on_each_pair's_order": {"agree": 3, "disagree": 0}, "mean_difference": -0.25, "mean_absolute_difference_as_percent_of_the_mean_size": 26.0, "mean_absolute_difference_in_changes_between_members_as_percent_of_their_mean_size": 3.0}, "rev-vdW-DF2 against r²SCAN+rVV10": {"on_each_member's_sign": {"agree": 3, "disagree": 0}, "on_each_pair's_order": {"agree": 3, "disagree": 0}, "mean_difference": 0.1, "mean_absolute_difference_as_percent_of_the_mean_size": 10.4, "mean_absolute_difference_in_changes_between_members_as_percent_of_their_mean_size": 12.9}, "RPBE against r²SCAN+rVV10": {"on_each_member's_sign": {"agree": 1, "disagree": 2}, "on_each_pair's_order": {"agree": 2, "disagree": 0, "too_close_to_tell": 1}, "mean_difference": 1.04, "mean_absolute_difference_as_percent_of_the_mean_size": 108.0, "mean_absolute_difference_in_changes_between_members_as_percent_of_their_mean_size": 28.0}}}]}